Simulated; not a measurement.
{"formula": "Hf2PdPtSn2", "space_group": "Pm", "property": "orbital make-up of the electronic states", "method": {"name": "r²SCAN, with Löwdin's projections of the states", "program": "our DFT code", "known_error": "In our tests on 61 crystals, our DFT code and VASP agreed within 0.05 eV on a centre and 1 point on a share nine times in ten, but another choice of orbitals often changes a share by 10 to 60% of itself, and typically moves a centre by 0.1 eV, or by 0.3 for an early metal's d and 0.7 for a metal's p."}, "notes": ["Our DFT code projects the states on free atoms' orbitals, made orthogonal by Löwdin's method, and our own script averages over energy, so counts and shares are approximate.", "A shell's centre is the mean energy of the middle 80% of its filled states, over all its element's atoms, and its marks are the means around their 10% and 90% points. Its count includes its share of the bonds, so a formally empty shell has one too.", "Energies are from the valence-band top, and states are counted down to −12 eV, or −17 for Hf 5d, Sn 5s and Sn 5p. A shell may have gaps between its marks, so its centre is a mean and needn't be a level. Weight in a distant band can pull a mark far out, and the centre too.", "The shares of the highest filled and the lowest empty state are means over any states that are degenerate with them. Those within 0.3 eV can differ, since a flatter band nearby can outweigh that state.", "The rest of the states lies in shells that aren't named, such as most elements' outer s, or in no orbital, as between the atoms. Most metals' empty p shells aren't projected on, so their neighbours' counts and shares take in part of that weight.", "These states are calculated without spin–orbit coupling, which would split Hf 5d, Pt 5d and Sn 5p.", "The remaining notes are on the crystal's structure and ground state.", "In an intermetallic compound, boride, carbide or silicide of a transition metal, the gap in r²SCAN can be too wide as well as too narrow."], "structure": {"cell": {"a": 7.759, "b": 4.479, "c": 14.855, "beta": 100.01}, "sites": [["Hf", "1a", 0, 0, 0], ["Hf", "1a", 0.2494, 0, 0.7495], ["Hf", "1a", 0.4985, 0, 0.4989], ["Hf", "1a", 0.7491, 0, 0.2496], ["Hf", "1b", 0.2476, 0.5, 0.2489], ["Hf", "1b", 0.4968, 0.5, 0.9987], ["Hf", "1b", 0.7471, 0.5, 0.7489], ["Hf", "1b", 0.9978, 0.5, 0.4989], ["Pd", "1a", 0.4358, 0, 0.3113], ["Pd", "1a", 0.6857, 0, 0.0618], ["Pd", "1a", 0.9357, 0, 0.8118], ["Pd", "1b", 0.9357, 0.5, 0.3115], ["Pt", "1a", 0.186, 0, 0.5619], ["Pt", "1b", 0.1862, 0.5, 0.062], ["Pt", "1b", 0.4358, 0.5, 0.8115], ["Pt", "1b", 0.6855, 0.5, 0.5617], ["Sn", "1a", 0.123, 0, 0.3729], ["Sn", "1a", 0.3764, 0, 0.1252], ["Sn", "1a", 0.6264, 0, 0.8754], ["Sn", "1a", 0.8739, 0, 0.6254], ["Sn", "1b", 0.1203, 0.5, 0.8734], ["Sn", "1b", 0.3728, 0.5, 0.6239], ["Sn", "1b", 0.6226, 0.5, 0.3727], ["Sn", "1b", 0.8708, 0.5, 0.1245]], "relaxed_in": "r²SCAN", "starting_structure": "a calculated one from the Open Quantum Materials Database"}, "values": {"filled_shells": {"Hf 5d": {"electrons_per_atom": 2.9, "centre_eV": -2.44, "lower_mark_eV": -6.2, "upper_mark_eV": -0.5}, "Pd 4d": {"electrons_per_atom": 9.1, "centre_eV": -4.1, "lower_mark_eV": -5.0, "upper_mark_eV": -2.9}, "Pt 5d": {"electrons_per_atom": 8.8, "centre_eV": -4.21, "lower_mark_eV": -5.3, "upper_mark_eV": -2.8}, "Sn 5s": {"electrons_per_atom": 1.3, "centre_eV": -7.83, "lower_mark_eV": -9.3, "upper_mark_eV": -3.0}, "Sn 5p": {"electrons_per_atom": 3.1, "centre_eV": -2.84, "lower_mark_eV": -5.5, "upper_mark_eV": -0.8}}, "shares_within_0.3_eV_of_the_valence_band_top_percent": {"Hf 5d": 78, "Sn 5p": 14, "Pt 5d": 1, "Pd 4d": 1, "the rest": 6}, "shares_within_0.3_eV_of_the_conduction_band_bottom_percent": {"Hf 5d": 54, "Sn 5p": 21, "Pd 4d": 12, "Pt 5d": 10, "the rest": 3}, "shares_of_the_highest_filled_state_percent": {"Hf 5d": 88, "Sn 5p": 5, "the rest": 6}, "shares_of_the_lowest_empty_state_percent": {"Hf 5d": 52, "Sn 5p": 22, "Pd 4d": 13, "Pt 5d": 10, "the rest": 2}}, "ground_state": {"method": "r²SCAN", "program": "our DFT code", "energy_above_hull_meV_per_atom": 1, "magnetic_order": "none"}, "run_times": {"this_property": ["Our DFT code, r²SCAN single point with density of states (24 atoms, 84 k-points, 416-point k-mesh for the density of states): 5.5 min on 16 vCPUs (AMD EPYC)."]}}